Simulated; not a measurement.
{"formula": "GeO2", "space_group": "Cc", "property": "phonon spectrum", "method": {"name": "harmonic phonons by finite displacements in r²SCAN", "program": "Our DFT code for the forces and phonopy 4.13 for the interpolation, with our own scripts for the force constants and sums", "known_error": "In our tests of r²SCAN, 11 of 136 crystals with a measured structure had an imaginary mode, and in 7 crystals whose lowest mode was at 20i to 73i cm⁻¹, VASP's lay within 9 cm⁻¹ of it."}, "notes": ["The LO–TO splitting is from Born charges and ε∞ found by perturbation theory in our DFT code with r²SCAN.", "The optical frequencies at Γ are without the shift of the longitudinal modes.", "The zone's boundary is listed only where a wave doubles the cell.", "A negative frequency is an imaginary one.", "Wavevectors q are in the reciprocal axes of the conventional cell. After ≡ comes the shortest equivalent one.", "The remaining notes are on the crystal's structure and ground state.", "The gap in r²SCAN is typically 20 to 30% too narrow, by our tests."], "caution": "Some of these results are doubtful; see the notes after them.", "values": {"has_imaginary_modes": null, "highest_frequency_cm-1": 1018, "optical_frequencies_at_gamma_cm-1": [32, 51, 62, 150, 171, 174, 188, 220, 225, 264, 266, 278, 280, 288, 296, 303, 320, 388, 444, 466, 497, 551, 558, 567, 588, 840, 841, 861, 863, 888, 950, 974, 1009], "highest_longitudinal_frequency_at_gamma_cm-1": 1018, "frequencies_at_zone_boundary_cm-1": {"q = (1/2, 1/2, 0)": [25, 43, 75, 81, 122, 134, 148, 174, 185, 196, 197, 220, 231, 242, 271, 273, 292, 297, 309, 322, 418, 439, 480, 516, 552, 572, 580, 596, 848, 856, 865, 882, 931, 957, 988, 989], "q = (1, 0, 1/2) ≡ (0, 1, 1/2)": [27, 27, 74, 74, 145, 145, 169, 169, 188, 188, 207, 207, 231, 231, 268, 268, 294, 294, 325, 325, 434, 434, 517, 517, 530, 530, 588, 588, 841, 841, 878, 878, 942, 942, 998, 998], "q = (0, 0, 1/2)": [27, 27, 37, 37, 83, 83, 136, 136, 174, 174, 245, 245, 257, 257, 283, 283, 296, 296, 320, 320, 415, 415, 487, 487, 557, 557, 585, 585, 841, 841, 863, 863, 947, 947, 1013, 1013], "q = (1, 0, 0) ≡ (0, 1, 0)": [28, 49, 83, 93, 117, 127, 172, 174, 189, 196, 197, 206, 241, 252, 255, 276, 278, 301, 321, 327, 406, 461, 498, 516, 533, 542, 582, 593, 841, 841, 877, 879, 938, 959, 980, 1004], "q = (1/2, 1/2, 1/2)": [30, 38, 60, 81, 127, 133, 169, 178, 188, 191, 201, 213, 227, 236, 255, 274, 294, 302, 315, 321, 420, 430, 496, 506, 556, 567, 584, 593, 848, 854, 867, 878, 939, 947, 991, 992]}, "dispersion_cm-1": {"(ζ, 0, 0)": {"ζ = 0": [0, 0, 0, 32, 52, 62, 151, 171, 174, 188, 220, 226, 264, 266, 278, 288, 294, 303, 315, 320, 394, 444, 466, 499, 558, 567, 575, 588, 841, 861, 863, 882, 945, 950, 974, 1009], "ζ = 1/12*": [-18, 13, 33, 37, 55, 67, 151, 170, 175, 187, 220, 226, 261, 269, 278, 288, 292, 302, 314, 320, 395, 445, 465, 500, 558, 566, 576, 589, 842, 860, 863, 882, 944, 950, 974, 1008], "ζ = 1/2*": [28, 60, 79, 100, 122, 131, 148, 164, 164, 186, 214, 225, 236, 245, 264, 274, 290, 300, 313, 318, 426, 431, 480, 514, 548, 569, 586, 598, 851, 857, 866, 880, 934, 951, 988, 989], "ζ = 1": [28, 49, 83, 93, 117, 127, 172, 174, 189, 196, 197, 206, 241, 252, 255, 276, 278, 301, 321, 327, 406, 461, 498, 516, 533, 542, 582, 593, 841, 841, 877, 879, 938, 959, 980, 1004]}, "(0, ζ, 0)": {"ζ = 0": [0, 0, 0, 33, 51, 63, 150, 171, 174, 190, 221, 225, 266, 277, 278, 280, 296, 303, 304, 338, 388, 451, 466, 497, 551, 564, 567, 598, 840, 842, 861, 888, 938, 968, 974, 1015], "ζ = 1/3*": [-31, 23, 44, 55, 72, 82, 151, 163, 178, 187, 224, 229, 260, 265, 273, 278, 289, 305, 312, 334, 394, 458, 464, 504, 547, 564, 571, 596, 841, 842, 864, 886, 938, 966, 975, 1013], "ζ = 1/2*": [-23, 31, 59, 71, 90, 104, 144, 163, 177, 191, 226, 230, 252, 255, 268, 275, 284, 306, 316, 330, 399, 462, 467, 511, 541, 562, 574, 594, 841, 842, 868, 884, 938, 964, 976, 1010], "ζ = 1": [28, 49, 83, 93, 117, 127, 172, 174, 189, 196, 197, 206, 241, 252, 255, 276, 278, 301, 321, 327, 406, 461, 498, 516, 533, 542, 582, 593, 841, 841, 877, 879, 938, 959, 980, 1004]}, "(0, 0, ζ)": {"ζ = 0": [0, 0, 0, 32, 51, 62, 150, 171, 177, 188, 220, 229, 264, 266, 278, 288, 288, 303, 320, 331, 388, 444, 466, 499, 557, 558, 583, 588, 841, 842, 863, 863, 944, 950, 1009, 1018], "ζ = 1/4*": [13, 22, 31, 40, 57, 74, 150, 151, 170, 185, 233, 236, 258, 272, 274, 286, 289, 303, 320, 324, 397, 433, 475, 496, 557, 557, 583, 587, 841, 842, 863, 863, 945, 950, 1010, 1016], "ζ = 1/2": [27, 27, 37, 37, 83, 83, 136, 136, 174, 174, 245, 245, 257, 257, 283, 283, 296, 296, 320, 320, 415, 415, 487, 487, 557, 557, 585, 585, 841, 841, 863, 863, 947, 947, 1013, 1013]}}, "density_of_states": {"bin_width_cm-1": 100, "percent_of_modes": [12, 16, 20, 8, 8, 14, 0, 0, 11, 10, 2], "percent_imaginary": 0.5}, "mean_frequency_cm-1": null, "zero_point_energy_meV_per_atom": null, "vibrational_entropy_J_per_K_mol_atoms": null, "isochoric_heat_capacity_J_per_K_mol_atoms": null}, "measured": ["Measured on GeO2 (rutile, P42/mnm): highest zone-centre phonon 870 cm⁻¹ (B2g Raman).", "Measured on GeO2 (rutile, P42/mnm): highest zone-centre phonon 870 cm⁻¹ (single crystal, B2g, Raman)."], "structure": {"cell": {"a": 5.12, "b": 8.881, "c": 8.526, "beta": 91.7}, "sites": [["Ge", "4a", 0, 0.1197, 0], ["Ge", "4a", 0.0051, 0.2192, 0.627], ["O", "4a", 0.3322, 0.1265, 0.0503], ["O", "4a", 0.3347, 0.2683, 0.6339], ["O", "4a", 0.404, 0.3148, 0.3158], ["O", "4a", 0.4158, 0.43, 0.0037]], "relaxed_in": "r²SCAN", "starting_structure": "a calculated one from the Alexandria database"}, "ground_state": {"method": "r²SCAN", "program": "our DFT code", "energy_above_hull_meV_per_atom": 90, "magnetic_order": "none"}, "notes_on_the_results": {"notes": ["The force constants are from frozen waves at 6 distinct wavevectors, on a superlattice that is at least 10 Å across. One more wave was calculated, where the interpolation was imaginary. 4 further waves were calculated apart, and the interpolation doesn't use them.", "It isn't settled whether any mode is imaginary. The lowest calculated mode is 6i cm⁻¹ at q = (0, 3/4, 1/4). That mode's stiffness is within the calculation's noise of zero. It has 54% of its kinetic energy on O and 46% on Ge. O moves furthest.", "The sums over the modes don't count as values, since they need every mode to be real, which is in doubt. With every imaginary mode, which is 0.5% of all, taken as a real one of the same size, the sums over the zone give a mean frequency of 424 cm⁻¹, a zero-point energy of 78.9 meV per atom, and at 298 K an entropy of 20.3 and a heat capacity of 17.5 J/(K·mol of atoms). The lowest gap in the spectrum runs from 340 to 388 cm⁻¹.", "The dispersion's lines are in the reciprocal axes of the conventional cell, and run from Γ up to the wave that doubles the primitive cell. A point with * is interpolated, which is least sure for the lowest branches, and can make a real mode imaginary. At ζ = 0 the longitudinal modes have their shift for that direction. A mode with * that lies below the lowest calculated one may be the interpolation's own error. Here the interpolation may well make the lowest modes too soft.", "The remaining notes are on the crystal's structure and ground state.", "The crystal lies 90 meV per atom above another structure of this formula, one from the Materials Project in space group P4_2/mnm."]}, "run_times": {"this_property": ["Our DFT code, r²SCAN single point, 150 runs: from 12 s (12 atoms, 64 k-points) to 40 s (24 atoms, 32 k-points) on 4 vCPUs (Intel Xeon), summing to 69 min.", "Our DFT code, r²SCAN single point, 144 runs: from 7 s (24 atoms, 32 k-points) to 89 s (96 atoms, 9 k-points) on 16 vCPUs, summing to 84 min.", "Our DFT code, r²SCAN DFPT permittivity and Born charges with their ground state (12 atoms, 48 k-points, further k-points of its own for the field's response): 16 s on 16 vCPUs (Intel Xeon).", "phonopy, phonon spectrum and thermal properties from given force constants (12 atoms): 6 s on 4 vCPUs (AMD EPYC).", "phonopy, phonon density of states from given force constants (12 atoms): 6 s on 4 vCPUs (Intel Xeon).", "phonopy, phonon dispersion from given force constants (12 atoms): 2 s on 4 vCPUs (AMD EPYC).", "Together these used 27 vCPU-hours."]}}